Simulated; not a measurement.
{"formula": "Sn", "space_group": "I4_1/amd", "property": "dilute substitutional solute", "of": {"solute": "Co"}, "method": {"name": "r²SCAN supercell, relaxed in a fixed cell and corrected for its strain", "program": "dft", "known_error": "In pure non-magnetic metals, plain r²SCAN missed 22 measured heats of solution by 0.13 eV on average and up to 0.5, 32 changes of volume by 0.6 Å³ and up to 3.8, with transition metals' the worst, and 18 bindings with a vacancy by 0.07 eV and up to 0.2, and all three heats at saturation were 0.3 to 0.7 eV too high."}, "notes": ["One atom of Co took the place of one of Sn in a supercell of 48 atoms that repeats every 11.8 Å, and the atoms were relaxed in the fixed cell.", "No site between the atoms was calculated. Each relaxation kept its starting symmetry, so a lower form with less would have been missed. Zero-point motion and the entropy of vibrations are left out.", "The values leave out spin–orbit coupling.", "The remaining notes are on the crystal's structure and ground state.", "A real form can lie above another if it is made at high pressure or temperature. DFT can also misrank two forms, as r²SCAN puts rutile above anatase, and hcp Co above bcc.", "r²SCAN puts grey tin, the reference for Sn, about 0.1 eV per atom too far below white tin, the metal (against the real difference in Mehl et al., arXiv:2010.07168). So a metal's formation energy can be about 0.1 eV too high for each Sn atom, as our fit to measured intermetallics also finds, with a wide scatter. That changes its energy above the hull only where elemental Sn is a competing phase."], "caution": "The crystal's structure or ground state is in some doubt; see the notes after the results.", "values": {"replaces": "Sn", "heat_of_solution_from_its_element_eV": 1.33, "the_same_with_the_replaced_atom_put_in_its_reference_form_eV": 1.2, "heat_of_solution_at_saturation_eV": null, "change_of_volume_Å3_per_solute_atom": -16.9, "solute_moment_μB": 1.0}, "structure": {"origin_choice": 2, "cell": {"a": 5.881, "c": 3.19}, "sites": [["Sn", "4a", 0, 0.75, 0.125]], "relaxed_in": "r²SCAN", "starting_structure": "a measured one from the Crystallography Open Database"}, "ground_state": {"method": "r²SCAN", "program": "dft", "energy_above_hull_meV_per_atom": 126, "magnetic_order": "none"}, "notes_on_the_results": {"notes": ["Its heat of solution is 1.20 eV, counted from ferromagnetic fcc Co (space group Fm-3m, lower in r²SCAN than its usual form). None of the compounds of Co that were calculated would form first, so the heat at saturation is the same. The higher that is, the less dissolves. The heats in these notes put the replaced atom in its element's reference form, which by this method lies 126 meV per atom below the host. That lowers them by as much, or by more where a compound sets one. r²SCAN puts the magnetic metal Co too low in energy beside many of its compounds, so a heat that is counted from it may be some tenths of an eV too high, above all where the solute loses its moment. The heat at saturation isn't settled for this form of the host, and is only for information.", "Relaxing moves the nearest atoms: 6 Sn by 0.41 to 0.53 Å inwards. By the cell's stress and the host's bulk modulus, each atom of Co would shrink the crystal by 16.9 Å³, or 61% of a mean atom's volume. For the fixed cell's strain, 0.02 eV has been taken off its energy there. For so large a misfit, larger cells changed the heats by up to 0.2 eV in our tests. The Co has a moment of 1.02 μB. A real solute's may fluctuate or be screened, which this calculation can't show, and its size and heat depend on it. The cell has a net moment of 0.75 μB, along the solute's.", "The remaining notes are on the crystal's structure and ground state.", "Another structure of this formula, a measured one (COD 9008568) in space group Fd-3m, lies 126 meV per atom below the crystal."]}, "run_times": {"this_property": ["Choice of a supercell: 3 s on 16 vCPUs (Intel Xeon).", "r²SCAN single point, 3 runs (2 atoms, 3,000 k-points): 8 s each on 4 vCPUs (AMD EPYC), summing to 24 s.", "r²SCAN single point, 2 runs (48 atoms, spin-polarised): 61 s (16 k-points) and 4.5 min (5×5×5 k-mesh) on 16 vCPUs (AMD EPYC).", "r²SCAN relaxation in a fixed cell, 3 runs (48 atoms, 16 k-points): from 33 s (4 steps) to 2.4 min (spin-polarised, 8 steps) on 16 vCPUs (AMD EPYC), summing to 3.8 min.", "Together these used 2.5 vCPU-hours.", "Its runs, timed or not, include those on the perfect crystal, but not any shared ones behind its elements' energies and its competing phases."]}}